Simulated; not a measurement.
{"formula": "Sr8Au2P", "space_group": "P-1", "property": "relaxed structure and formation energy", "method": {"name": "r²SCAN", "program": "dft", "known_error": "On alloys and other crystals with few anions or none in our tests, it missed measured formation enthalpies by 0.05 eV per atom and volumes by 1.5% on average. Its competing phases and elements may have used any of our builds. Put on one zero, their energies agreed within 0.13 meV per atom in nine of ten, but about one magnetic run in fifty ended in another state."}, "notes": ["A learned potential took the relaxation's first steps, and DFT finished it. No distortion of lower symmetry was looked for, except any that an order of spins or orbitals brings, so the crystal may be unstable against one.", "In our tests the cohesive energies of 22 transition metals missed by 0.4 eV per atom on average, and a compound carries its elements' errors in proportion.", "The states at the Fermi level are averaged over about 0.1 eV.", "A label such as Sr1 counts that element's sites, in the structure's order.", "The formation energy is relative to fcc Sr (ferromagnetic in r²SCAN, unlike the real metal; the moments lower that metal by about 8 meV per Sr atom), fcc Au and black P (measured enthalpies usually start from red P or else from white P, which lies higher)."], "values": {"formation_energy_eV_per_atom": -0.551, "cohesive_energy_eV_per_atom": 2.79, "band_gap_eV": 0.0, "states_at_fermi_level_per_eV_per_atom": 0.54, "unenhanced_sommerfeld_coefficient_mJ_per_K2_per_mol_of_atoms": 1.27, "density_g_per_cm3": 3.95, "volume_Å3_per_atom": 42.98, "magnetic_order": "antiferromagnetic", "kind_of_order_is_decided_in_this_method": true, "net_moment_μB_per_formula_unit": 0.0, "dimensions_of_bonding": 3, "is_polar": false, "nearest_neighbours_Å": {"Au–Au": 2.94, "Sr–P": 2.99, "Sr–Au": 3.13}, "neighbours": {"Sr1": "1 P at 3.03 Å, 2 Au at 3.23 and 3.42 Å and 2 Sr at 3.98 and 4.04 Å", "Sr2": "1 P at 3.00 Å and 1 Au at 3.15 Å (P–Sr–Au 132°)", "Sr3": "1 P at 2.99 Å and 1 Au at 3.16 Å (P–Sr–Au 105°)", "Sr4": "3 Au (1 at 3.13, 1 at 3.36 and 1 at 3.81 Å, the nearest two 54° apart) and 6 Sr at 4.01 to 4.31 Å", "Au": "1 Au at 2.94 Å and 7 Sr at 3.13 to 3.81 Å", "P": "6 Sr (2 at 2.99, 2 at 3.00 and 2 at 3.03 Å) [PSr₆ octahedron, angles 83 to 97°]"}, "energy_above_hull_meV_per_atom": null}, "structure": {"cell": {"a": 6.924, "b": 8.092, "c": 8.761, "alpha": 103.29, "beta": 91.66, "gamma": 97.41}, "sites": [["Sr", "2i", 0.2005, 0.8183, 0.7202], ["Sr", "2i", 0.2292, 0.8589, 0.2236], ["Sr", "2i", 0.2687, 0.3319, 0.0676], ["Sr", "2i", 0.319, 0.3321, 0.5839], ["Au", "2i", 0.1286, 0.5487, 0.3825], ["P", "1a", 0, 0, 0]], "relaxed_in": "r²SCAN", "before_relaxation": {"source": "a calculated one from the Alexandria database", "space_group": "P-1", "cell": {"a": 6.828, "b": 8.133, "c": 8.876, "alpha": 103.93, "beta": 91.12, "gamma": 98.02}, "sites": [["Sr", "2i", 0.1979, 0.8191, 0.7167], ["Sr", "2i", 0.2268, 0.8574, 0.2193], ["Sr", "2i", 0.2815, 0.3269, 0.0697], ["Sr", "2i", 0.3226, 0.3273, 0.5836], ["Au", "2i", 0.143, 0.5492, 0.383], ["P", "1a", 0, 0, 0]]}}, "notes_on_the_results": {"notes": ["The energy above the hull has no value, since the competing phases weren't searched for spins that no one atom holds, which could lower them too. Nor were the elements, so the formation energy may be too low. The crystal's state without spin lies at least 74 meV per atom above the hull, by our list of measured and predicted phases in the same method, and perhaps much more.", "The spin density's absolute value adds up to 2.91 μB per formula unit, and the moments within atomic spheres, without their signs, to 0.11. Before it's relaxed, this state lies 7.1 meV per atom below the one without spin. Another pattern of the spins is too close in energy to rank, so the pattern is in doubt, and with it the bands near the Fermi level. DFT often gives a metal weak moments that the real one lacks, so this one's may not be real.", "The lowest ferrimagnetic state lies 3.9 meV per atom above this one, with the full k-points and before either is relaxed.", "Its bands and formation energy have no values with spin–orbit coupling, since the run with it ended with other moments than the run without, which may or may not be the coupling's doing. Those runs have no gap, with the coupling or without it."]}, "run_times": {"relaxation_and_ground_state": ["The learned potential PET-MAD, first guess at the structure, which DFT may not use (11 atoms): 15 s on 4 vCPUs (AMD EPYC).", "r²SCAN single point (11 atoms, 24 k-points, spin-polarised): 2.0 min on 4 vCPUs (AMD EPYC).", "r²SCAN single point, 2 runs (11 atoms, 75 k-points, light settings): 6 s and 56 s (spin-polarised) on 16 vCPUs (AMD EPYC).", "r²SCAN relaxation, 3 runs (11 atoms): from 36 s (200 k-points, 5 steps) to 2.1 min (96 k-points, spin-polarised, 7 steps) on 16 vCPUs (AMD EPYC), summing to 4.1 min.", "r²SCAN single point, 22 runs: from 17 s (11 atoms, 48 k-points, light settings) to 20 min (11 atoms, 200 k-points, spin-polarised) on 4 vCPUs (Intel Xeon), summing to 88 min.", "r²SCAN single point, 2 runs (spin-polarised): 6.2 min (22 atoms, 100 k-points) and 6.8 min (11 atoms, 490 k-points) on 16 vCPUs (Intel Xeon).", "r²SCAN single point (11 atoms, 200 k-points, spin-polarised): 62 min on 4 vCPUs (Intel Xeon).", "r²SCAN single point (11 atoms, 200 k-points, spin-polarised): 18 min on 16 vCPUs (Intel Xeon).", "r²SCAN relaxation (11 atoms, 200 k-points, spin-polarised, 5 steps): 11 min on 16 vCPUs (Intel Xeon).", "r²SCAN single point with band energies (11 atoms, 200 k-points, bands at 244 k-points, spin-polarised): 15 min on 16 vCPUs (Intel Xeon).", "r²SCAN single point with density of states (11 atoms, 48 k-points, 384-point k-mesh for the density of states, spin-polarised): 1.9 min on 16 vCPUs (Intel Xeon).", "r²SCAN+SOC single point with density of states (11 atoms, 48 k-points, 384-point k-mesh for the density of states): 26 min on 16 vCPUs (Intel Xeon).", "Together these used 34 vCPU-hours."]}}